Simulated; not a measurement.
{"formula": "SiO2", "space_group": "C2/m", "property": "orbital make-up of the electronic states", "method": {"name": "r²SCAN, with Löwdin's projections of the states", "program": "our DFT code", "known_error": "In our tests on 61 crystals, our DFT code and VASP agreed within 0.05 eV on a centre and 1 point on a share nine times in ten, but another choice of orbitals often changes a share by 10 to 60% of itself, and typically moves a centre by 0.1 eV, or by 0.3 for an early metal's d and 0.7 for a metal's p."}, "notes": ["Our DFT code projects the states on free atoms' orbitals, made orthogonal by Löwdin's method, and our own script averages over energy, so counts and shares are approximate.", "A shell's centre is the mean energy of the middle 80% of its filled states, over all its element's atoms, and its marks are the means around their 10% and 90% points. Its count includes its share of the bonds, so a formally empty shell has one too.", "What a shell has below the lowest energy that is counted, as in the 2s bands of N, O and F, is left out, so its count can be short.", "Energies are from the valence-band top, and states are counted down to −12 eV. A shell may have gaps between its marks, so its centre is a mean and needn't be a level. Weight in a distant band can pull a mark far out, and the centre too.", "The shares of the highest filled and the lowest empty state are means over any states that are degenerate with them. Those within 0.3 eV can differ, since a flatter band nearby can outweigh that state.", "The remaining notes are on the crystal's structure and ground state.", "The gap in r²SCAN is typically 20 to 30% too narrow, by our tests."], "caution": "Some of these results are doubtful; see the notes after them.", "values": {"filled_shells": {"Si 3p": {"electrons_per_atom": 0.9, "centre_eV": -4.53, "lower_mark_eV": -6.8, "upper_mark_eV": -1.7}, "O 2p": {"electrons_per_atom": 5.2, "centre_eV": -2.67, "lower_mark_eV": -6.7, "upper_mark_eV": -0.4}}, "shares_within_0.3_eV_of_the_valence_band_top_percent": {"O 2p": 98, "Si 3p": 1, "the rest": 1}, "shares_within_0.3_eV_of_the_conduction_band_bottom_percent": {"Si 3p": 6, "O 2p": 3, "the rest": 91}, "shares_of_the_highest_filled_state_percent": {"O 2p": 99, "the rest": 1}, "shares_of_the_lowest_empty_state_percent": {"O 2p": 2, "the rest": 98}}, "structure": {"cell": {"a": 14.087, "b": 13.651, "c": 7.443, "beta": 102.4}, "sites": [["Si", "8j", 0.0998, 0.1134, 0.4487], ["Si", "8j", 0.1112, 0.2239, 0.0824], ["Si", "8j", 0.2288, 0.1124, 0.8429], ["O", "4g", 0, 0.2534, 0], ["O", "4h", 0, 0.1506, 0.5], ["O", "4i", 0.0883, 0, 0.3844], ["O", "4i", 0.2583, 0, 0.8904], ["O", "8j", 0.1236, 0.1793, 0.2859], ["O", "8j", 0.1448, 0.1437, 0.9493], ["O", "8j", 0.1763, 0.3211, 0.0906], ["O", "8j", 0.1886, 0.125, 0.6243]], "relaxed_in": "r²SCAN", "starting_structure": "a calculated one from the Materials Project"}, "ground_state": {"method": "r²SCAN", "program": "our DFT code", "energy_above_hull_meV_per_atom": 17, "magnetic_order": "none"}, "notes_on_the_results": {"notes": ["The rest of the states lies in shells that aren't named, such as most elements' outer s, or in no orbital, as between the atoms. At the conduction-band bottom it is so large that the named shells are a poor description.", "The remaining notes are on the crystal's structure and ground state.", "The crystal lies 17 meV per atom above another structure of this formula, a measured one (COD 9005017) in space group P3_221."]}, "run_times": {"this_property": ["Our DFT code, r²SCAN single point with density of states (36 atoms, 36 k-points, 288-point k-mesh for the density of states): 74 s on 16 vCPUs (AMD EPYC)."]}}